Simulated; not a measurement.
{"material": "amorphous Pr₂Zr₂O₇ on 4H-SiC", "family": "amorphous insulators on GaN and silicon carbide", "design": {"channel": "4H-SiC", "host": "Zr", "guest": "Pr", "share": 0.5, "nitrogen": 0}, "what": "one cell of amorphous Pr₂Zr₂O₇", "formula": "Pr18Zr18O63", "method": "Quenched from the melt with the learned potential PET-MAD, which also gave the vibrations, and relaxed with its cell in r²SCAN (our DFT code). The gap with vibrations is from one snapshot, so its difference from the gap at rest is noisy. A gap is at Γ. It passes over one filled level for every 20 anions, and up to as many empty ones that are spread over fewer than ten atoms. The optical permittivity is from r²SCAN in VASP.", "check_against_measurements": {"summary": "Barriers for holes were compared with 18 photoemission values from three groups, mostly of simple oxides on GaN. A change of insulator within one group's values was 0.63 eV off, against 1.03 eV for predicting no change, but among the metal oxides alone it was hardly better than predicting no change. Barriers for electrons failed the same check (1.6 eV off, no better than no change), and oxynitrides, the interface's own dipole and the other properties are unchecked.", "properties": {"barrier for holes": {"bar": "missed, with an error in a change of 0.63 eV, where 0.5 was allowed and predicting no change gives 1.03", "least_change_taken_as_resolved": "0.65 eV"}}, "failed": {"barrier for electrons": "an error in a change of 1.63 eV, against a bar of 0.50 and 1.60 for predicting no change"}}, "known_limit": "Against 12 measured cases on GaN and SiC, ten of this method's conduction edges were within about 0.8 eV, as often high as low. MgO's was about 3 eV too low, and that of an oxide of Al and Ti 1.5 eV too high. So a change in the barrier for electrons between insulators was no better than predicting none. Where our DFT code holds a lanthanide's 4f shell in the core, it uses pslibrary's PAW files with an added f projector. That projector was set by agreement with VASP, so a repeat in VASP isn't wholly independent.", "caveats": ["The learned potential treated Pr as La. DFT has Pr with its 4f shell in the core, so the edges leave out any 4f levels.", "By our own rule, a cell is partly crystallised if its cations' strongest Bragg peak is over half a perfect crystal's. Glassy ones have 0.15 to 0.4 of it, and some lie between.", "The hybrid's gaps of these glasses can miss those of real films by about 2 eV either way. Silica's is 9.9 eV against a measured 8.9 (Afanas'ev and Stesmans, 2000), and MgO's barriers on GaN are 2.3 eV for holes and 0.1 for electrons, against a measured 1.2 and 2.8 (Supardan and colleagues, 2019)."], "quench_ps": 13.8, "partly_crystallised": false, "density_g_cm3": 6.112, "optical_permittivity_zz": 4.481, "gap_ev": {"r2scan": 4.206, "hse06": 5.27, "dielectric_dependent_pbe0": 5.782, "dielectric_dependent_pbe0_with_vibrations": 5.367}, "cations": {"Pr": {"anions_around": 7.833, "median_bond_angstrom": 2.516}, "Zr": {"anions_around": 6.167, "median_bond_angstrom": 2.111}}, "largest_force_left_ev_angstrom": 0.022, "structure_from_learned_potential": {"lattice_angstrom": [[11.301, 0.0, 0.0], [0.0, 11.301, 0.0], [0.0, 0.0, 11.301]], "sites_fractional": [["O", 0.7797, 0.7893, 0.127], ["Pr", 0.781, 0.7596, 0.6772], ["Pr", 0.4525, 0.8111, 0.7817], ["Pr", 0.8878, 0.6039, 0.4152], ["O", 0.2632, 0.971, 0.8035], ["O", 0.3457, 0.7455, 0.9948], ["O", 0.5079, 0.8401, 0.1864], ["Pr", 0.143, 0.6567, 0.9614], ["Pr", 0.5357, 0.1742, 0.0751], ["Zr", 0.6319, 0.8881, 0.0374], ["O", 0.6936, 0.9602, 0.6827], ["O", 0.3366, 0.7234, 0.3576], ["Pr", 0.4476, 0.172, 0.7825], ["Zr", 0.7307, 0.2998, 0.5938], ["O", 0.5121, 0.0975, 0.3853], ["O", 0.7301, 0.5026, 0.9988], ["O", 0.8305, 0.2099, 0.466], ["O", 0.9178, 0.9219, 0.7142], ["Zr", 0.7251, 0.329, 0.9217], ["O", 0.5179, 0.8727, 0.4398], ["Zr", 0.1585, 0.8397, 0.3546], ["Pr", 0.2882, 0.9779, 0.017], ["O", 0.1109, 0.0925, 0.0694], ["O", 0.0924, 0.6822, 0.4093], ["O", 0.1297, 0.5558, 0.7737], ["Zr", 0.2698, 0.9684, 0.6041], ["O", 0.5819, 0.1898, 0.6077], ["Zr", 0.5871, 0.0138, 0.5434], ["O", 0.6304, 0.7348, 0.9314], ["Pr", 0.1528, 0.1509, 0.2662], ["O", 0.8351, 0.7972, 0.4763], ["O", 0.2723, 0.9765, 0.4087], ["Zr", 0.0721, 0.9411, 0.8063], ["O", 0.7351, 0.3968, 0.7483], ["O", 0.2398, 0.5788, 0.1658], ["O", 0.3049, 0.4843, 0.9284], ["O", 0.613, 0.653, 0.389], ["Pr", 0.9364, 0.9654, 0.0857], ["O", 0.1263, 0.2903, 0.7942], ["O", 0.3368, 0.3319, 0.6742], ["O", 0.3124, 0.142, 0.5716], ["O", 0.8699, 0.6523, 0.8334], ["Zr", 0.1301, 0.6965, 0.614], ["O", 0.9641, 0.0775, 0.8934], ["O", 0.3684, 0.0856, 0.1876], ["O", 0.1292, 0.7782, 0.7704], ["Pr", 0.6977, 0.8333, 0.3238], ["O", 0.778, 0.9398, 0.9438], ["O", 0.4289, 0.5976, 0.7627], ["Pr", 0.9148, 0.4087, 0.1435], ["O", 0.5761, 0.7309, 0.63], ["O", 0.5024, 0.9748, 0.9505], ["Zr", 0.1683, 0.2326, 0.6274], ["O", 0.0774, 0.1719, 0.4676], ["O", 0.9173, 0.3329, 0.9295], ["O", 0.6651, 0.1621, 0.8689], ["O", 0.9638, 0.605, 0.0645], ["O", 0.1186, 0.3304, 0.0827], ["O", 0.7646, 0.4909, 0.272], ["Pr", 0.7178, 0.1881, 0.2983], ["O", 0.6706, 0.0183, 0.1656], ["O", 0.7324, 0.0098, 0.4288], ["O", 0.5181, 0.326, 0.2317], ["O", 0.014, 0.4584, 0.3311], ["O", 0.2651, 0.3191, 0.3138], ["Zr", 0.0645, 0.2299, 0.9462], ["Zr", 0.2931, 0.4887, 0.744], ["Zr", 0.7956, 0.0549, 0.7991], ["Zr", 0.4173, 0.9596, 0.3035], ["O", 0.3507, 0.189, 0.965], ["Pr", 0.5187, 0.5531, 0.9436], ["Zr", 0.3698, 0.7047, 0.1714], ["O", 0.946, 0.2335, 0.2655], ["Pr", 0.9512, 0.4602, 0.7327], ["O", 0.441, 0.5064, 0.4273], ["Pr", 0.22, 0.517, 0.3775], ["O", 0.3322, 0.7951, 0.6047], ["Pr", 0.3185, 0.3788, 0.1026], ["O", 0.4517, 0.988, 0.6647], ["O", 0.1165, 0.8702, 0.5377], ["Pr", 0.4333, 0.2824, 0.4485], ["O", 0.8452, 0.182, 0.6857], ["O", 0.2604, 0.577, 0.5776], ["O", 0.0936, 0.3815, 0.5627], ["O", 0.1102, 0.0629, 0.6686], ["O", 0.6343, 0.3518, 0.439], ["O", 0.4913, 0.5676, 0.1599], ["Zr", 0.5894, 0.4868, 0.3051], ["O", 0.8586, 0.4271, 0.537], ["O", 0.7411, 0.2644, 0.0928], ["O", 0.2604, 0.8657, 0.1997], ["Zr", 0.8088, 0.6588, 0.9947], ["Zr", 0.4613, 0.6871, 0.4977], ["Pr", 0.9329, 0.0103, 0.5169], ["O", 0.9628, 0.634, 0.6107], ["O", 0.5425, 0.3486, 0.9417], ["O", 0.0283, 0.947, 0.2997], ["O", 0.0749, 0.8679, 0.9784], ["Zr", 0.9717, 0.3169, 0.4344]]}, "structure_after_r2scan": {"lattice_angstrom": [[11.065, 0.004, 0.078], [0.004, 11.569, -0.098], [0.078, -0.098, 11.009]], "sites_fractional": [["O", 0.7836, 0.7926, 0.1296], ["Pr", 0.7864, 0.7755, 0.688], ["Pr", 0.4407, 0.8117, 0.7883], ["Pr", 0.8792, 0.6019, 0.4167], ["O", 0.2616, 0.9674, 0.8056], ["O", 0.3371, 0.7528, 0.984], ["O", 0.5133, 0.8373, 0.1853], ["Pr", 0.1354, 0.6667, 0.9631], ["Pr", 0.5412, 0.1644, 0.0807], ["Zr", 0.6316, 0.8826, 0.0332], ["O", 0.7159, 0.986, 0.6582], ["O", 0.3478, 0.7103, 0.3513], ["Pr", 0.4273, 0.1712, 0.784], ["Zr", 0.714, 0.3161, 0.6045], ["O", 0.516, 0.1004, 0.3784], ["O", 0.7452, 0.49, 0.9917], ["O", 0.8289, 0.2076, 0.503], ["O", 0.9211, 0.9314, 0.7121], ["Zr", 0.7316, 0.3132, 0.9169], ["O", 0.5184, 0.8818, 0.4428], ["Zr", 0.1473, 0.8397, 0.344], ["Pr", 0.2832, 0.9733, 0.0238], ["O", 0.1052, 0.0911, 0.0735], ["O", 0.0825, 0.6847, 0.3955], ["O", 0.1257, 0.5482, 0.7882], ["Zr", 0.2709, 0.9645, 0.601], ["O", 0.5724, 0.1984, 0.6125], ["Zr", 0.584, 0.0255, 0.5398], ["O", 0.6251, 0.725, 0.9361], ["Pr", 0.1593, 0.1723, 0.2597], ["O", 0.8382, 0.8015, 0.4777], ["O", 0.2664, 0.9699, 0.4074], ["Zr", 0.0709, 0.9408, 0.8117], ["O", 0.6915, 0.4262, 0.7547], ["O", 0.2443, 0.5812, 0.1459], ["O", 0.3412, 0.4835, 0.8998], ["O", 0.6199, 0.6493, 0.3974], ["Pr", 0.9207, 0.9746, 0.0914], ["O", 0.1831, 0.238, 0.8126], ["O", 0.3318, 0.3353, 0.6481], ["O", 0.3205, 0.1333, 0.5712], ["O", 0.8742, 0.6618, 0.8474], ["Zr", 0.1202, 0.7028, 0.6047], ["O", 0.9588, 0.0822, 0.8962], ["O", 0.3614, 0.0791, 0.1948], ["O", 0.1223, 0.7785, 0.7692], ["Pr", 0.6976, 0.8331, 0.3278], ["O", 0.7739, 0.9308, 0.9243], ["O", 0.4328, 0.5934, 0.7033], ["Pr", 0.9198, 0.4055, 0.1434], ["O", 0.5855, 0.7464, 0.6391], ["O", 0.4941, 0.9615, 0.9533], ["Zr", 0.1704, 0.2222, 0.6289], ["O", 0.0829, 0.1788, 0.4639], ["O", 0.9373, 0.3417, 0.9279], ["O", 0.646, 0.1466, 0.8849], ["O", 0.966, 0.6015, 0.0803], ["O", 0.1313, 0.3232, 0.0939], ["O", 0.7661, 0.4964, 0.2643], ["Pr", 0.7252, 0.1899, 0.3058], ["O", 0.6867, 0.0158, 0.1547], ["O", 0.7368, 0.0141, 0.4137], ["O", 0.5224, 0.3257, 0.2269], ["O", 0.0161, 0.4534, 0.3463], ["O", 0.2739, 0.3303, 0.3111], ["Zr", 0.0743, 0.2259, 0.9528], ["Zr", 0.2874, 0.4888, 0.723], ["Zr", 0.7914, 0.0628, 0.8029], ["Zr", 0.4162, 0.9543, 0.3044], ["O", 0.3579, 0.1867, 0.9836], ["Pr", 0.5497, 0.5337, 0.8809], ["Zr", 0.3802, 0.6995, 0.1588], ["O", 0.9357, 0.2384, 0.279], ["Pr", 0.9343, 0.4759, 0.7458], ["O", 0.4422, 0.5031, 0.4298], ["Pr", 0.2232, 0.5255, 0.356], ["O", 0.3277, 0.7913, 0.6036], ["Pr", 0.3466, 0.3866, 0.0846], ["O", 0.4563, 0.9855, 0.6713], ["O", 0.1113, 0.8673, 0.5314], ["Pr", 0.433, 0.2854, 0.4451], ["O", 0.8135, 0.2348, 0.7499], ["O", 0.2357, 0.5745, 0.5641], ["O", 0.0688, 0.3657, 0.6068], ["O", 0.1107, 0.0558, 0.6613], ["O", 0.6374, 0.3511, 0.4352], ["O", 0.4959, 0.5598, 0.1505], ["Zr", 0.588, 0.4874, 0.2991], ["O", 0.8456, 0.4352, 0.5453], ["O", 0.7575, 0.2564, 0.089], ["O", 0.2643, 0.8562, 0.1988], ["Zr", 0.8085, 0.6502, 0.0109], ["Zr", 0.4633, 0.6756, 0.5124], ["Pr", 0.93, 0.0015, 0.5062], ["O", 0.9517, 0.6399, 0.6154], ["O", 0.5467, 0.343, 0.9514], ["O", 0.0135, 0.9439, 0.2956], ["O", 0.0689, 0.8697, 0.9852], ["Zr", 0.967, 0.319, 0.4528]]}, "run_times": ["r²SCAN and HSE06 on the channel's crystal in our DFT code (8 atoms): 8 s on 16 vCPUs (Intel Xeon).", "melt, quench and vibrations of the glass with PET-MAD, 6 runs (99 atoms): 1,091 to 2,233 s each on 4 vCPUs (AMD EPYC, Intel Xeon).", "r²SCAN relaxation of the glass in our DFT code, 6 runs (99 atoms): 152 to 2,165 s each on 16 vCPUs (AMD EPYC, Intel Xeon).", "levels of the glass in our DFT code, once with HSE06 and twice with dielectric-dependent PBE0, 6 runs (99 atoms): 219 to 411 s each on 16 vCPUs (AMD EPYC, Intel Xeon).", "melt and quench of the insulator on the channel with PET-MAD, 10 runs (268 atoms): 625 to 1,461 s each on 16 vCPUs (AMD EPYC, Intel Xeon).", "r²SCAN relaxation of the stack in our DFT code, 10 runs (364 atoms): 320 to 1,356 s each on 16 vCPUs (AMD EPYC, Intel Xeon)."]}